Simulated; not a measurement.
{"formula": "K2PuOs3O12", "space_group": "C2", "property": "relaxed structure and formation energy", "method": {"name": "r²SCAN", "program": "dft", "known_error": "On compounds of Pa to Cm in our tests, with or without rVV10, it missed over 50 measured formation enthalpies by 0.07 to 0.08 eV per atom and 147 volumes by 2.2% on average."}, "notes": ["A learned potential took the relaxation's first steps, and DFT finished it. No distortion of lower symmetry was looked for, except any that an order of spins or orbitals brings, so the crystal may be unstable against one.", "The values with spin–orbit coupling rest on a further run, with no atom moved and the spins started along c. All the others leave it out. With Pa to Cm we haven't tested the coupling's effect on the formation energy against measurement, and it can differ much between functionals and between programs.", "The hull is built from a list of measured and predicted phases of these elements, in the same method. Most of those were relaxed by a learned potential and then loosely by DFT, which in a few left the potential's cell as it was.", "In our tests the cohesive energies of 22 transition metals missed by 0.4 eV per atom on average, and a compound carries its elements' errors in proportion.", "In our tests the cohesive energies of Th to Cm missed by up to 1 eV per atom.", "The density takes Pu's mass number as 244.", "The states at the Fermi level are averaged over about 0.1 eV.", "A label such as Os1 counts that element's sites, in the structure's order.", "Our list of phases has no other structure of this formula, so none was compared.", "A partly filled 5f shell has several states in r²SCAN, and a calculation can end in one that is up to 0.1 eV per atom above the lowest, with another gap and another ranking of the magnetic orders. An order of the 5f electrons can distort a crystal far more here than it really does: in our tests it strained a cubic one by 3.5%.", "The moments on plutonium are the spins alone, without the orbital moment, which opposes the spin and is usually as large or larger. The real moments on plutonium, and their order, may be quite different, or they may vanish.", "Plutonium has no stable isotope, so this crystal is radioactive.", "r²SCAN puts the filled 5f levels of plutonium too high and the empty ones too low, which can close a gap.", "Without a U, r²SCAN can turn an insulating oxide or halide with moments into a metal.", "The magnetic orders were compared without spin–orbit coupling, which is strong on Os, and can change which is lowest.", "r²SCAN can give a metal moments that are too large, or that the real one lacks, and can choose the wrong order."], "caution": "Some of these results are doubtful; see the notes after them.", "structure": {"cell": {"a": 12.459, "b": 7.228, "c": 7.381, "beta": 124.35}, "sites": [["K", "4c", 0.1343, 0, 0.869], ["Pu", "2a", 0, 0.5673, 0], ["Os", "2b", 0, 0.5723, 0.5], ["Os", "4c", 0.2493, 0.8206, 0.4996], ["O", "4c", 0.0825, 0.5754, 0.8108], ["O", "4c", 0.1105, 0.7725, 0.5313], ["O", "4c", 0.1159, 0.3908, 0.5296], ["O", "4c", 0.1347, 0.7843, 0.189], ["O", "4c", 0.1382, 0.357, 0.1902], ["O", "4c", 0.1975, 0.0726, 0.4642]], "relaxed_in": "r²SCAN", "before_relaxation": {"source": "a calculated one from the Alexandria database", "space_group": "R-3m", "cell": {"a": 7.267, "c": 18.434}, "sites": [["K", "6c", 0, 0, 0.3705], ["Pu", "3a", 0, 0, 0], ["Os", "9d", 0.5, 0, 0.5], ["O", "18h", 0.1259, 0.8741, 0.1785], ["O", "18h", 0.1403, 0.8597, 0.9381]]}}, "values": {"formation_energy_eV_per_atom": -1.666, "energy_above_hull_meV_per_atom": 66, "cohesive_energy_eV_per_atom": 5.19, "band_gap_eV": 0.0, "states_at_fermi_level_per_eV_per_atom": 0.36, "unenhanced_sommerfeld_coefficient_mJ_per_K2_per_mol_of_atoms": 0.84, "density_g_per_cm3": 6.57, "volume_Å3_per_atom": 15.24, "magnetic_order": "antiferromagnetic", "kind_of_order_is_decided_in_this_method": false, "net_moment_μB_per_formula_unit": 0.0, "formation_energy_with_spin_orbit_eV_per_atom": -1.691, "band_gap_with_spin_orbit_eV": 0.0, "states_at_fermi_level_with_spin_orbit_per_eV_per_atom": 0.38, "dimensions_of_bonding": 3, "is_polar": true, "nearest_neighbours_Å": {"Os–O": 1.87, "Pu–O": 2.13, "K–O": 2.83}, "neighbours": {"K": "10 O at 2.83 to 3.53 Å [3 more O at 3.70 to 3.80 Å]", "Pu": "6 O (2 at 2.13, 2 at 2.14 and 2 at 2.15 Å) [PuO₆ octahedron, angles 85 to 96°]", "Os1 and Os2": "6 O at 1.87 to 1.92 Å [OsO₆ octahedron, angles 82 to 95°]", "O1 and O5": "1 Os at 1.91 Å, 1 Pu at 2.13 to 2.15 Å and 2 K at 2.99 to 3.49 Å", "O2": "2 Os at 1.90 and 1.92 Å (140° apart) and 2 K at 2.86 and 3.25 Å", "O3": "2 Os at 1.87 and 1.88 Å (149° apart)", "O4": "1 Os at 1.92 Å, 1 Pu at 2.14 Å and 2 K at 2.83 and 3.50 Å", "O6": "2 Os at 1.88 and 1.90 Å (146° apart) and 2 K at 3.46 and 3.53 Å"}, "shortest_distances_of_other_pairs_Å": {"Os–Os": 3.59, "Pu–Os": 3.68, "K–Os": 3.82, "K–Pu": 3.92}, "lowest_mixture_of_other_formulas": [{"formula": "KOs2O6", "space_group": "P-1", "share_of_atoms": 0.5, "formation_energy_eV_per_atom": -1.335, "structure_is_from": "the Materials Project"}, {"formula": "KOsO4", "space_group": "I4_1/a", "share_of_atoms": 0.333, "formation_energy_eV_per_atom": -1.404, "structure_is_by_analogy": true}, {"formula": "PuO2", "space_group": "Fm-3m", "share_of_atoms": 0.167, "formation_energy_eV_per_atom": -3.581, "structure_is_from": "the Materials Project"}], "energy_above_that_mixture_meV_per_atom": 66}, "notes_on_the_results": {"notes": ["The crystal's relaxation began in space group R-3m with 18 atoms in the primitive cell, and didn't keep that symmetry.", "Through its 6 O, Pu shares corners with 6 Os. Through its 6 O, each Os shares corners with 2 Pu and 4 Os (Os–O–Os 140 to 149°). That count leaves out K.", "The formation energy is relative to bcc K, distorted δ-Pu (not its usual form, antiferromagnetic in r²SCAN, unlike the real metal), hcp Os and O₂ molecules.", "The magnetic order is undecided, since the orders that were compared may have ended in different structures or states.", "Against the structure on which the magnetic orders were first compared, the lowest one's relaxation shifts atoms by up to 0.50 Å."]}, "run_times": {"relaxation_and_ground_state": ["The learned potential PET-OMat, first guess at the structure, which DFT may not use (18 atoms): 7 s on 4 vCPUs (Intel Xeon).", "r²SCAN single point, 10 runs (18 atoms): from 29 s (4×4×4 k-mesh, light settings) to 3.0 min (50 k-points, spin-polarised) on 4 vCPUs (Intel Xeon), summing to 13 min.", "r²SCAN single point, 37 runs (spin-polarised): from 12 s (18 atoms, 4×4×4 k-mesh, light settings) to 10 min (36 atoms, 168 k-points) on 16 vCPUs, summing to 63 min.", "r²SCAN relaxation, 7 runs: from 41 s (18 atoms, 162 k-points, 7 steps) to 67 min (36 atoms, 72 k-points, spin-polarised, 17 steps) on 16 vCPUs (Intel Xeon), summing to 92 min.", "r²SCAN single point with band energies (36 atoms, 216 k-points, bands at 149 k-points, spin-polarised): 19 min on 16 vCPUs (Intel Xeon).", "r²SCAN single point with density of states (36 atoms, 32 k-points, 256-point k-mesh for the density of states, spin-polarised): 4.3 min on 16 vCPUs (Intel Xeon).", "r²SCAN+SOC single point with density of states, with its SCF unconverged (36 atoms, 32 k-points, 256-point k-mesh for the density of states): 36 min on 16 vCPUs (Intel Xeon).", "r²SCAN+SOC single point with density of states (36 atoms, 32 k-points, 256-point k-mesh for the density of states): 90 min on 32 vCPUs (Intel Xeon).", "Together these used 106 vCPU-hours."]}}